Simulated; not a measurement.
{"formula": "LaRuIrGa2", "space_group": "I-4m2", "property": "Mössbauer parameters", "of": {"nucleus": "193Ir"}, "method": {"name": "r²SCAN", "program": "dft", "known_error": "These runs use's own PAW data, which differ from the ground state's."}, "notes": ["Spin–orbit coupling is left out, which can move the gradients at and beside Ir. In our tests it moved some heavy elements' by next to nothing, and Bi's in Bi₂Se₃ by over half."], "values": {"sites": {"Ir": {"isomer_shift_mm_per_s": 0.03, "quadrupole_splitting_mm_per_s": 4.63, "Vzz_1e21_V_per_m2": 30.0, "asymmetry": 0, "Vzz_axis": "along c"}}}, "structure": {"cell": {"a": 4.413, "c": 9.67}, "sites": [["La", "2a", 0, 0, 0], ["Ru", "2c", 0, 0.5, 0.25], ["Ir", "2d", 0, 0.5, 0.75], ["Ga", "4e", 0, 0, 0.3652]], "relaxed_in": "r²SCAN", "starting_structure": "a calculated one from the Alexandria database"}, "ground_state": {"method": "r²SCAN", "program": "dft", "energy_above_hull_meV_per_atom": 0, "magnetic_order": "none"}, "notes_on_the_results": {"notes": ["The parameters are for atoms at rest. Velocities are for the γ ray of 73 keV. The splitting has the sign of eQVzz, for the ground level's tabulated quadrupole moment Q of +751 mb (Stone, IAEA, INDC(NDS)-0833, 2021).", "By Löwdin's projections in the DFT code, Ir's d orbitals hold 8.11 electrons, and dxy + dx²−y² − (dxz + dyz)/2 − dz² is −0.20, with z along the axis of Vzz. These counts move charge from anions to cations, so they compare only between sites with like neighbours, and to about 0.03 electron. A positive imbalance makes Vzz more positive, but uneven p orbitals, which aren't counted, often outweigh it.", "The isomer shift is against Ir metal, from the density at the nucleus by a straight line that is fitted to the measured shifts of 7 sites. So few sites make the known error itself unsure, and five of them are complex ions, which we calculated in salts of our own choice."]}, "run_times": {"this_property": ["r²SCAN single point with electric field gradients (5 atoms, 4,500 k-points): 53 s on 4 vCPUs (Intel Xeon).", "r²SCAN single point with electric field gradients on a coarser k-mesh as a check (5 atoms, 2,025 k-points): 22 s on 4 vCPUs (Intel Xeon).", "r²SCAN single point (5 atoms, 972 k-points): 22 s on 4 vCPUs (AMD EPYC).", "Together these used 6.5 vCPU-minutes."]}}